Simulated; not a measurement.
{"material": "PbSnO₃/AgTaO₃ on PrScO₃(001)", "family": "junctions of perovskite oxides", "design": {"substrate": "PrScO3", "face": "001", "first": "PbSnO3", "second": "AgTaO3"}, "junction": "PbSnO₃/AgTaO₃ on PrScO₃(001)", "structure": "perovskite", "substrate": "PrScO₃", "face": "(001)", "method": {"program": "dft", "version": "0.2.0 for most permittivities and relaxations of superlattices", "settings": "PAW at 520 eV. Each layer is relaxed in r²SCAN as a strained bulk crystal. Its band edges are those of a dielectric-dependent hybrid, which is PBE0 with its share of exact exchange set once to the inverse of the layer's electronic permittivity in r²SCAN. r²SCAN adds the shifts from a finer k-mesh and from spin–orbit coupling. The potentials at the atoms of an r²SCAN superlattice line up the two layers, whose middles are held while the interfaces relax, and the barriers are the mean of its two interfaces'."}, "check_against_measurements": {"summary": "The barrier for holes was compared with five measured junctions (Schafranek et al., 2011; Treske et al., 2015; Baniecki et al., 2017; Kim et al., 2019; Hoffmann et al., 2026), which are too few for a verdict. Two of the five are photoemission values that their authors think 0.3 and 0.4 eV too small, and two more junctions were left out since laboratories disagree. Its mean error was 0.58 eV in a value, more than the measured values' mean size of 0.34 eV, and 0.43 eV in a change between two junctions, which beats predicting no change (0.73 eV) only through one of the five. Two barriers calculated as 1.1 eV were measured as 0.16 and 0.30 eV, and one calculated as −0.54 eV as 0.15 eV. HSE06, which hadn't been chosen beforehand, did better on the same five, with 0.37 eV in a value and 0.16 eV in a change. The barrier for electrons did worse than predicting no change, with a mean error of 1.2 eV on six junctions, whose values were derived from valence offsets and gaps, or from tunnelling fits that their authors call underestimates (Kim et al., 2017 and 2019; Cho et al., 2021). Alloys and the gaps are unchecked.", "properties": {"barrier for holes": {"bar": "missed, with too few cases, an error in a change of 0.43 eV, against a bar of 0.35 and 0.73 for predicting no change, and an error in a value of 0.58 eV, against a bar of 0.17", "least_change_taken_as_resolved": "0.75 eV"}}, "failed": {"barrier for electrons": "an error in a change of 0.83 eV, against a bar of 0.13 and 0.27 for predicting no change"}}, "warnings": "An alloy is one small ordered cell, the interfaces are undoped, and the atoms don't vibrate. Whether a layer could be grown, or would relax its strain, separate or take another structure, is untested. Each bulk layer keeps a centre of inversion, so a ferroelectric is calculated unpolarised. The superlattice's free planes can polarise. In five junctions with a titanate, barring their moves in the plane changed the r²SCAN line-up by up to 0.05 eV. Relaxed in the DFT code's r²SCAN, eleven alloys' lattice constants lay from 0.1% below to 0.8% above the interpolated ones, so an alloy's strains can be out by that much. Two B cations in equal amounts are in rock-salt order, whose gap may be far from a random alloy's. The layers share an AO plane at one interface and a BO₂ plane at the other, and the barriers are the mean of the two. Those planes leave no charge even where the cations' valences differ, so any electron gas is left out.", "definitions": "The barrier for electrons is the second layer's conduction edge less the first's, and that for holes is the first's valence edge less the second's. Of the four methods, the last is the result, and the only one that the check against measurements speaks of. The substrate only sets the lattice in the plane. Strain is positive under tension, against a lattice that in an alloy is interpolated linearly between calculated ones.", "barriers_from_the_first_layer_into_the_second_eV": {"r²SCAN": {"electrons": 0.042, "holes": -0.045}, "HSE06": {"electrons": 0.194, "holes": 0.147}, "dielectric-dependent hybrid": {"electrons": 0.194, "holes": 0.035}, "that hybrid with spin–orbit coupling": {"electrons": 0.208, "holes": -0.063}}, "calculated_alignment": "between straddling and staggered, as one barrier is under 0.1 eV", "layers": [{"material": "PbSnO₃", "is_an_ordered_model_of_an_alloy": false, "strains_along_the_cell_vectors_in_the_plane_percent": [-0.89, -0.89], "principal_strains_in_the_plane_percent": [-0.89, -0.89], "strain_along_the_growth_percent": 0.91, "mean_bonds_A": {"Sn–O": 2.063}, "mean_B_O_B_angles_degrees": {"in the plane": 158.8, "across the plane": 161.3}, "electronic_permittivity_r2scan": 5.58, "share_of_exact_exchange": 0.179, "orbitals_of_the_edges_r2scan": {"valence": {"O 2p": 0.786, "Pb 6s": 0.202, "Pb 6p": 0.005}, "conduction": {"O 2s": 0.126, "O 2p": 0.258, "Sn 5s": 0.563, "Pb 6s": 0.046, "Pb 6p": 0.008}}, "gap_eV": {"r²SCAN": 2.218, "HSE06": 2.903, "dielectric-dependent hybrid": 3.047, "that hybrid with spin–orbit coupling": 3.028}, "structure_before_relaxing_A": {"symbols": ["O", "O", "O", "O", "O", "O", "O", "O", "O", "O", "O", "O", "Sn", "Sn", "Sn", "Sn", "Pb", "Pb", "Pb", "Pb"], "cell": [[5.708, 0.0, 0.0], [0.0, 5.708, 0.0], [0.0, 0.0, 8.187581]], "positions": [[1.2843, 1.5697, -0.204701], [4.1383, 1.2843, 0.204701], [1.5697, 4.4237, -0.204701], [4.4237, 4.1383, 0.204701], [0.285384, 0.0, 2.046895], [2.568616, 2.854, 2.046895], [1.2843, 1.5697, 4.298492], [4.1383, 1.2843, 3.88909], [1.5697, 4.4237, 4.298492], [4.4237, 4.1383, 3.88909], [-0.285384, 0.0, 6.140686], [3.139384, 2.854, 6.140686], [0.0, 0.0, 0.0], [2.854, 2.854, 0.0], [0.0, 0.0, 4.093791], [2.854, 2.854, 4.093791], [2.854, 0.0, 2.046895], [0.0, 2.854, 2.046895], [2.854, 0.0, 6.140686], [0.0, 2.854, 6.140686]]}, "structure_after_relaxing_A": {"symbols": ["O", "O", "O", "O", "O", "O", "O", "O", "O", "O", "O", "O", "Sn", "Sn", "Sn", "Sn", "Pb", "Pb", "Pb", "Pb"], "cell": [[5.708, 0.0, 0.0], [0.0, 5.708, 0.0], [0.0, 0.0, 8.217787]], "positions": [[1.217461, 1.633133, 7.981324], [4.071461, 1.220867, 0.236463], [1.636539, 4.487133, 7.981324], [4.490539, 4.074867, 0.236463], [0.335128, 0.040196, 2.054447], [2.518872, 2.894196, 2.054447], [1.217461, 1.633133, 4.345356], [4.071461, 1.220867, 3.872431], [1.636539, 4.487133, 4.345356], [4.490539, 4.074867, 3.872431], [5.372872, -0.040196, 6.16334], [3.189128, 2.813804, 6.16334], [0.0, -0.0, -0.0], [2.854, 2.854, -0.0], [0.0, -0.0, 4.108893], [2.854, 2.854, 4.108893], [2.858887, -0.097074, 2.054447], [-0.004887, 2.756926, 2.054447], [2.849113, 0.097074, 6.16334], [0.004887, 2.951074, 6.16334]]}}, {"material": "AgTaO₃", "is_an_ordered_model_of_an_alloy": false, "strains_along_the_cell_vectors_in_the_plane_percent": [2.77, 2.77], "principal_strains_in_the_plane_percent": [2.77, 2.77], "strain_along_the_growth_percent": -1.22, "mean_bonds_A": {"Ta–O": 2.01}, "mean_B_O_B_angles_degrees": {"in the plane": 167.2, "across the plane": 160.0}, "electronic_permittivity_r2scan": 5.95, "share_of_exact_exchange": 0.168, "orbitals_of_the_edges_r2scan": {"valence": {"O 2p": 0.632, "Ag 4d": 0.368}, "conduction": {"Ta 5d": 0.999}}, "gap_eV": {"r²SCAN": 2.214, "HSE06": 3.244, "dielectric-dependent hybrid": 3.276, "that hybrid with spin–orbit coupling": 3.173}, "structure_before_relaxing_A": {"symbols": ["O", "O", "O", "O", "O", "O", "O", "O", "O", "O", "O", "O", "Ta", "Ta", "Ta", "Ta", "Ag", "Ag", "Ag", "Ag"], "cell": [[5.708, 0.0, 0.0], [0.0, 5.708, 0.0], [0.0, 0.0, 7.726166]], "positions": [[1.2843, 1.5697, -0.193167], [4.1383, 1.2843, 0.193167], [1.5697, 4.4237, -0.193167], [4.4237, 4.1383, 0.193167], [0.28538, 0.0, 1.931542], [2.56862, 2.854, 1.931542], [1.2843, 1.5697, 4.056251], [4.1383, 1.2843, 3.669916], [1.5697, 4.4237, 4.056251], [4.4237, 4.1383, 3.669916], [-0.28538, 0.0, 5.794625], [3.13938, 2.854, 5.794625], [0.0, 0.0, 0.0], [2.854, 2.854, 0.0], [0.0, 0.0, 3.863083], [2.854, 2.854, 3.863083], [2.854, 0.0, 1.931542], [0.0, 2.854, 1.931542], [2.854, 0.0, 5.794625], [0.0, 2.854, 5.794625]]}, "structure_after_relaxing_A": {"symbols": ["O", "O", "O", "O", "O", "O", "O", "O", "O", "O", "O", "O", "Ta", "Ta", "Ta", "Ta", "Ag", "Ag", "Ag", "Ag"], "cell": [[5.708, 0.0, 0.0], [0.0, 5.708, 0.0], [0.0, 0.0, 7.757847]], "positions": [[1.426796, 1.42719, 7.531257], [4.280796, 1.42681, 0.22659], [1.427204, 4.28119, 7.531257], [4.281204, 4.28081, 0.22659], [0.341435, 9.6e-05, 1.939462], [2.512565, 2.854096, 1.939462], [1.426796, 1.42719, 4.105514], [4.280796, 1.42681, 3.652333], [1.427204, 4.28119, 4.105514], [4.281204, 4.28081, 3.652333], [5.366565, -9.6e-05, 5.818385], [3.195435, 2.853904, 5.818385], [0.0, 0.0, 0.0], [2.854, 2.854, 0.0], [0.0, 0.0, 3.878923], [2.854, 2.854, 3.878923], [2.879116, -3.2e-05, 1.939462], [-0.025116, 2.853968, 1.939462], [2.828884, 3.2e-05, 5.818385], [0.025116, 2.854032, 5.818385]]}}], "superlattice": {"thicknesses_A": {"AgTaO₃": 21.3, "PbSnO₃": 26.7}, "atoms_held": [1, 3, 6, 8, 11, 14, 17, 20, 23, 26, 29, 31, 34, 36, 39, 42, 45, 48, 51, 53, 56, 59, 63, 66, 70, 73, 76, 79, 82, 85, 89, 92, 95, 98, 102, 105, 108, 111, 115, 118], "structure_before_relaxing_A": {"symbols": ["O", "O", "O", "O", "O", "O", "O", "O", "O", "O", "O", "O", "O", "O", "O", "O", "O", "O", "O", "O", "O", "O", "O", "O", "O", "O", "O", "O", "O", "O", "O", "O", "O", "Ta", "Ta", "Ta", "Ta", "Ta", "Ta", "Ta", "Ta", "Ta", "Ta", "Ta", "Ag", "Ag", "Ag", "Ag", "Ag", "Ag", "Ag", "Ag", "Ag", "Ag", "Ag", "O", "O", "O", "O", "O", "O", "O", "O", "O", "O", "O", "O", "O", "O", "O", "O", "O", "O", "O", "O", "O", "O", "O", "O", "O", "O", "O", "O", "O", "O", "O", "O", "O", "O", "O", "O", "O", "O", "O", "Sn", "Sn", "Sn", "Sn", "Sn", "Sn", "Sn", "Sn", "Sn", "Sn", "Sn", "Sn", "Sn", "Pb", "Pb", "Pb", "Pb", "Pb", "Pb", "Pb", "Pb", "Pb", "Pb", "Pb", "Pb", "Pb"], "cell": [[5.708, 0.0, 0.0], [0.0, 5.708, 0.0], [0.0, 0.0, 48.041887]], "positions": [[1.426796, 1.42719, 47.815297], [1.426796, 1.42719, 7.531257], [1.426796, 1.42719, 15.289104], [4.280796, 1.42681, 7.984437], [4.280796, 1.42681, 15.742284], [1.427204, 4.28119, 47.815297], [1.427204, 4.28119, 7.531257], [1.427204, 4.28119, 15.289104], [4.281204, 4.28081, 7.984437], [4.281204, 4.28081, 15.742284], [0.341435, 9.6e-05, 1.939462], [0.341435, 9.6e-05, 9.697309], [0.341435, 9.6e-05, 17.455156], [2.512565, 2.854096, 1.939462], [2.512565, 2.854096, 9.697309], [2.512565, 2.854096, 17.455156], [1.426796, 1.42719, 4.105514], [1.426796, 1.42719, 11.863361], [1.426796, 1.42719, 19.621208], [4.280796, 1.42681, 3.652333], [4.280796, 1.42681, 11.41018], [4.280796, 1.42681, 19.168027], [1.427204, 4.28119, 4.105514], [1.427204, 4.28119, 11.863361], [1.427204, 4.28119, 19.621208], [4.281204, 4.28081, 3.652333], [4.281204, 4.28081, 11.41018], [4.281204, 4.28081, 19.168027], [5.366565, 5.707904, 5.818385], [5.366565, 5.707904, 13.576232], [3.195435, 2.853904, 5.818385], [3.195435, 2.853904, 13.576232], [3.195435, 2.853904, 21.334079], [0.0, 0.0, 0.0], [0.0, 0.0, 7.757847], [0.0, 0.0, 15.515694], [2.854, 2.854, 7.757847], [2.854, 2.854, 15.515694], [0.0, 0.0, 3.878923], [0.0, 0.0, 11.63677], [0.0, 0.0, 19.394617], [2.854, 2.854, 3.878923], [2.854, 2.854, 11.63677], [2.854, 2.854, 19.394617], [2.879116, 5.707968, 1.939462], [2.879116, 5.707968, 9.697309], [2.879116, 5.707968, 17.455156], [5.682884, 2.853968, 1.939462], [5.682884, 2.853968, 9.697309], [5.682884, 2.853968, 17.455156], [2.828884, 3.2e-05, 5.818385], [2.828884, 3.2e-05, 13.576232], [0.025116, 2.854032, 5.818385], [0.025116, 2.854032, 13.576232], [0.025116, 2.854032, 21.334079], [1.217461, 1.633133, 23.152063], [1.217461, 1.633133, 31.36985], [1.217461, 1.633133, 39.587637], [4.071461, 1.220867, 23.624989], [4.071461, 1.220867, 31.842776], [4.071461, 1.220867, 40.060563], [4.071461, 1.220867, 0.236463], [1.636539, 4.487133, 23.152063], [1.636539, 4.487133, 31.36985], [1.636539, 4.487133, 39.587637], [4.490539, 4.074867, 23.624989], [4.490539, 4.074867, 31.842776], [4.490539, 4.074867, 40.060563], [4.490539, 4.074867, 0.236463], [0.335128, 0.040196, 25.442973], [0.335128, 0.040196, 33.66076], [0.335128, 0.040196, 41.878547], [2.518872, 2.894196, 25.442973], [2.518872, 2.894196, 33.66076], [2.518872, 2.894196, 41.878547], [1.217461, 1.633133, 27.733882], [1.217461, 1.633133, 35.951669], [1.217461, 1.633133, 44.169456], [4.071461, 1.220867, 27.260957], [4.071461, 1.220867, 35.478744], [4.071461, 1.220867, 43.696531], [1.636539, 4.487133, 27.733882], [1.636539, 4.487133, 35.951669], [1.636539, 4.487133, 44.169456], [4.490539, 4.074867, 27.260957], [4.490539, 4.074867, 35.478744], [4.490539, 4.074867, 43.696531], [5.372872, 5.667804, 21.334079], [5.372872, 5.667804, 29.551866], [5.372872, 5.667804, 37.769653], [5.372872, 5.667804, 45.98744], [3.189128, 2.813804, 29.551866], [3.189128, 2.813804, 37.769653], [3.189128, 2.813804, 45.98744], [0.0, 0.0, 23.388526], [0.0, 0.0, 31.606313], [0.0, 0.0, 39.8241], [2.854, 2.854, 23.388526], [2.854, 2.854, 31.606313], [2.854, 2.854, 39.8241], [2.854, 2.854, 0.0], [0.0, 0.0, 27.497419], [0.0, 0.0, 35.715206], [0.0, 0.0, 43.932993], [2.854, 2.854, 27.497419], [2.854, 2.854, 35.715206], [2.854, 2.854, 43.932993], [2.858887, 5.610926, 25.442973], [2.858887, 5.610926, 33.66076], [2.858887, 5.610926, 41.878547], [5.703113, 2.756926, 25.442973], [5.703113, 2.756926, 33.66076], [5.703113, 2.756926, 41.878547], [2.849113, 0.097074, 21.334079], [2.849113, 0.097074, 29.551866], [2.849113, 0.097074, 37.769653], [2.849113, 0.097074, 45.98744], [0.004887, 2.951074, 29.551866], [0.004887, 2.951074, 37.769653], [0.004887, 2.951074, 45.98744]]}, "structure_after_relaxing_A": {"symbols": ["O", "O", "O", "O", "O", "O", "O", "O", "O", "O", "O", "O", "O", "O", "O", "O", "O", "O", "O", "O", "O", "O", "O", "O", "O", "O", "O", "O", "O", "O", "O", "O", "O", "Ta", "Ta", "Ta", "Ta", "Ta", "Ta", "Ta", "Ta", "Ta", "Ta", "Ta", "Ag", "Ag", "Ag", "Ag", "Ag", "Ag", "Ag", "Ag", "Ag", "Ag", "Ag", "O", "O", "O", "O", "O", "O", "O", "O", "O", "O", "O", "O", "O", "O", "O", "O", "O", "O", "O", "O", "O", "O", "O", "O", "O", "O", "O", "O", "O", "O", "O", "O", "O", "O", "O", "O", "O", "O", "O", "Sn", "Sn", "Sn", "Sn", "Sn", "Sn", "Sn", "Sn", "Sn", "Sn", "Sn", "Sn", "Sn", "Pb", "Pb", "Pb", "Pb", "Pb", "Pb", "Pb", "Pb", "Pb", "Pb", "Pb", "Pb", "Pb"], "cell": [[5.708, 0.0, 0.0], [0.0, 5.708, 0.0], [0.0, 0.0, 48.041887]], "positions": [[1.321858, 1.447749, 47.726963], [1.426796, 1.42719, 7.531257], [1.512916, 1.340059, 15.269596], [4.280796, 1.42681, 7.984437], [4.408426, 1.545699, 15.737758], [1.490777, 4.374354, 47.73049], [1.427204, 4.28119, 7.531257], [1.343485, 4.194364, 15.289623], [4.281204, 4.28081, 7.984437], [4.159303, 4.395317, 15.746585], [0.37112, 0.001273, 1.942451], [0.341435, 9.6e-05, 9.697309], [0.325529, -0.05178, 17.444933], [2.456047, 2.80851, 1.981191], [2.512565, 2.854096, 9.697309], [2.529855, 2.752223, 17.439857], [1.461504, 1.419668, 4.152367], [1.426796, 1.42719, 11.863361], [1.375338, 1.426485, 19.615002], [4.36536, 1.519283, 3.644879], [4.280796, 1.42681, 11.41018], [4.239991, 1.357828, 19.202963], [1.404332, 4.290155, 4.138426], [1.427204, 4.28119, 11.863361], [1.451416, 4.277523, 19.564628], [4.223381, 4.372611, 3.625953], [4.281204, 4.28081, 11.41018], [4.263792, 4.25078, 19.129584], [5.35158, 5.703294, 5.818241], [5.366565, 5.707904, 13.576232], [3.204341, 2.857397, 5.817066], [3.195435, 2.853904, 13.576232], [3.184472, 2.827899, 21.313548], [0.002419, -0.002674, 0.030667], [0.0, 0.0, 7.757847], [0.013988, 0.17947, 15.50976], [2.854, 2.854, 7.757847], [2.845796, 3.03048, 15.51084], [0.020578, 0.202816, 3.898357], [0.0, 0.0, 11.63677], [-0.016754, 0.11968, 19.386085], [2.85128, 3.0619, 3.869787], [2.854, 2.854, 11.63677], [2.847077, 2.991551, 19.378286], [2.8834, 5.794325, 1.965729], [2.879116, 5.707968, 9.697309], [2.863165, 5.82094, 17.415916], [5.695149, 2.91803, 1.947425], [5.682884, 2.853968, 9.697309], [5.690711, 2.963709, 17.445783], [2.845019, 0.066637, 5.84216], [2.828884, 3.2e-05, 13.576232], [0.008032, 2.922883, 5.836252], [0.025116, 2.854032, 13.576232], [-0.014196, 2.935497, 21.429404], [1.230092, 1.619212, 23.021343], [1.217461, 1.633133, 31.36985], [1.210898, 1.634271, 39.603324], [4.022443, 1.174731, 23.533119], [4.071461, 1.220867, 31.842776], [4.062791, 1.207007, 40.064216], [4.213712, 1.264081, 0.160904], [1.690337, 4.543406, 23.232529], [1.636539, 4.487133, 31.36985], [1.642714, 4.48805, 39.601024], [4.469371, 4.08922, 23.687562], [4.490539, 4.074867, 31.842776], [4.499527, 4.059647, 40.063622], [4.440671, 4.169725, 0.166125], [0.321142, 0.09213, 25.424737], [0.335128, 0.040196, 33.66076], [0.327399, 0.021145, 41.892185], [2.518197, 2.832364, 25.427126], [2.518872, 2.894196, 33.66076], [2.526858, 2.879211, 41.892139], [1.218129, 1.633103, 27.73852], [1.217461, 1.633133, 35.951669], [1.227351, 1.606775, 44.189065], [4.077729, 1.221683, 27.278285], [4.071461, 1.220867, 35.478744], [4.065607, 1.195541, 43.723235], [1.638012, 4.483926, 27.704176], [1.636539, 4.487133, 35.951669], [1.636177, 4.471052, 44.186311], [4.501873, 4.064912, 27.243552], [4.490539, 4.074867, 35.478744], [4.504928, 4.045466, 43.735671], [5.43914, 5.555169, 21.313044], [5.376854, 5.653918, 29.547468], [5.372872, 5.667804, 37.769653], [5.430028, 5.644331, 46.026601], [3.18514, 2.826353, 29.547914], [3.189128, 2.813804, 37.769653], [3.18532, 2.78962, 45.999919], [-0.006153, -0.012386, 23.366638], [0.0, 0.0, 31.606313], [-0.001655, -0.005327, 39.831055], [2.852213, 2.866477, 23.368228], [2.854, 2.854, 31.606313], [2.855198, 2.849183, 39.830076], [2.8509, 2.850277, 0.00661], [0.002296, 0.001888, 27.487769], [0.0, 0.0, 35.715206], [-0.004113, -0.014028, 43.955646], [2.856163, 2.848602, 27.488235], [2.854, 2.854, 35.715206], [2.855665, 2.837945, 43.95118], [2.860178, 5.608846, 25.417948], [2.858887, 5.610926, 33.66076], [2.850114, 5.610991, 41.891847], [5.705028, 2.759405, 25.445046], [5.703113, 2.756926, 33.66076], [5.707502, 2.755035, 41.890744], [2.806573, 0.162222, 21.468153], [2.850763, 0.092382, 29.542124], [2.849113, 0.097074, 37.769653], [2.821759, 0.074404, 46.0119], [0.003614, 2.95168, 29.547733], [0.004887, 2.951074, 37.769653], [-0.001715, 2.944545, 46.013848]]}}, "run_times": ["r²SCAN relaxation of a strained layer in the DFT code, 4 runs (20 atoms): 21 to 48 s each on 16 vCPUs (AMD EPYC, Intel Xeon).", "r²SCAN bands and permittivity of a strained layer in the DFT code, 2 runs (20 atoms): 63 to 118 s each on 16 vCPUs (AMD EPYC).", "r²SCAN, HSE06, dielectric-dependent hybrid and spin–orbit levels of a strained layer in the DFT code, 2 runs (20 atoms): 105 to 181 s each on 16 vCPUs (AMD EPYC).", "r²SCAN relaxation of the superlattice (120 atoms): 218 s on 16 vCPUs (AMD EPYC)."]}